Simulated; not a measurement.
{"formula": "Mg2Si5N8", "space_group": "Cc", "property": "Seebeck coefficient against doping and temperature", "of": {"carriers": "electrons"}, "method": {"name": "Boltzmann equation at a constant relaxation time, on r²SCAN's bands with spin–orbit coupling", "program": "The DFT code and BoltzTraP2 26.3.1", "known_error": "In our only tests with gaps over 1 eV in r²SCAN, on three oxides and TiCoSb, whose gaps reach 2.2 eV, it fell short of all 14 measured coefficients, typically by a third. Our checks add no k-points between the lines that a note describes, so a value can occasionally be off by several times what they show, above all where many bands cross near an edge, as in a supercell."}, "notes": ["Each mass is that of one parabolic band with as many electrons and the same conductivity or Seebeck coefficient.", "The values without an axis are for grains of all orientations side by side. In so low a symmetry the axes are the conductivity's principal ones, which are found anew at each doping and temperature.", "While one sign of carrier conducts, the coefficient depends on how the relaxation time changes with energy, and not on its length. The second set of values has scattering in proportion to the density of states, which in doped crystals missed measurements by more, nearly always falling short, and sometimes had the wrong sign.", "The highest power factor is sought among the dopings of 10¹⁷ to 10²¹ per cm³ that give the coefficient the carriers' own sign, and leave the Fermi level within 0.5 eV of the gap.", "Doping only moves the Fermi level in the static crystal's bands, which is crude at 10²¹ per cm³. Phonon drag and polarons are left out, and whether the crystal can be so doped or so heated isn't calculated.", "The remaining notes are on the crystal's structure and ground state.", "The gap in r²SCAN is typically 20 to 30% too narrow, by our tests."], "caution": "Some of these results are doubtful; see the notes after them.", "values": {"net_doping_per_cm3": [1e+18, 1e+19, 1e+20, 1e+21], "seebeck_coefficient_microvolt_per_K": {"300 K": [-386, -197, -61, null], "600 K": [-476, -282, -113, null], "900 K": [-531, -334, -154, null]}, "seebeck_coefficient_with_scattering_by_density_of_states_microvolt_per_K": {"300 K": [-340, -155, -36, null], "600 K": [-426, -233, -73, null], "900 K": [-477, -281, -105, null]}, "seebeck_coefficient_by_axis_microvolt_per_K": {"best conducting": {"300 K": [-386, -197, -62, null], "600 K": [-478, -283, -115, null], "900 K": [-534, -338, -158, null]}, "second": {"300 K": [-386, -197, -61, null], "600 K": [-477, -282, -114, null], "900 K": [-532, -336, -156, null]}, "third": {"300 K": [-384, -195, -59, null], "600 K": [-474, -278, -108, null], "900 K": [-525, -328, -146, null]}}, "conductivity_over_relaxation_time_1e18_per_ohm_m_s": {"300 K": [0.063, 0.63, 5.8, null], "600 K": [0.061, 0.6, 5.7, null], "900 K": [0.058, 0.57, 5.4, null]}, "conductivity_over_relaxation_time_by_axis_1e18_per_ohm_m_s": {"best conducting": {"300 K": [0.066, 0.65, 6.2, null], "600 K": [0.064, 0.63, 6.0, null], "900 K": [0.061, 0.61, 5.8, null]}, "second": {"300 K": [0.065, 0.65, 6.1, null], "600 K": [0.063, 0.62, 5.9, null], "900 K": [0.06, 0.6, 5.7, null]}, "third": {"300 K": [0.059, 0.58, 5.3, null], "600 K": [0.056, 0.55, 5.0, null], "900 K": [0.052, 0.51, 4.8, null]}}, "fermi_level_above_the_conduction_band_bottom_eV": {"300 K": [-0.05, 0.02, 0.17, null], "600 K": [-0.16, -0.03, 0.16, null], "900 K": [-0.29, -0.1, 0.13, null]}, "conductivity_mass_in_electron_masses": {"300 K": [0.44, 0.45, 0.48, null], "600 K": [0.47, 0.47, 0.5, null], "900 K": [0.49, 0.49, 0.52, null]}, "seebeck_mass_in_electron_masses": {"300 K": [0.43, 0.43, 0.44, null], "600 K": [0.44, 0.44, 0.45, null], "900 K": [0.45, 0.45, 0.45, null]}, "highest_power_factor_over_relaxation_time_1e10_W_per_m_K2_s": {"300 K": 2.7, "600 K": 7.3, "900 K": 13}, "doping_at_that_power_factor_per_cm3": {"300 K": 3e+19, "600 K": 7e+19, "900 K": 1e+20}, "seebeck_coefficient_at_that_power_factor_microvolt_per_K": {"300 K": -131, "600 K": -136, "900 K": -141}, "gap_of_these_bands_eV": 3.85}, "structure": {"cell": {"a": 14.104, "b": 5.356, "c": 9.542, "beta": 110.98}, "sites": [["Mg", "4a", 0, 0.2368, 0], ["Mg", "4a", 0.0514, 0.2595, 0.6291], ["Si", "4a", 0.0288, 0.2249, 0.3183], ["Si", "4a", 0.2192, 0.0047, 0.0171], ["Si", "4a", 0.2253, 0.3119, 0.271], ["Si", "4a", 0.3319, 0.1856, 0.823], ["Si", "4a", 0.3348, 0.4938, 0.5812], ["N", "4a", 0.0937, 0.0455, 0.4749], ["N", "4a", 0.1007, 0.3964, 0.2335], ["N", "4a", 0.2461, 0.0152, 0.3549], ["N", "4a", 0.2585, 0.2783, 0.1142], ["N", "4a", 0.2898, 0.2257, 0.6319], ["N", "4a", 0.3165, 0.4858, 0.891], ["N", "4a", 0.4561, 0.0886, 0.8958], ["N", "4a", 0.4628, 0.4819, 0.6742]], "relaxed_in": "r²SCAN", "starting_structure": "a calculated one from the Open Quantum Materials Database"}, "ground_state": {"method": "r²SCAN", "program": "dft", "energy_above_hull_meV_per_atom": 56, "magnetic_order": "none"}, "notes_on_the_results": {"notes": ["The bands have a gap of 3.85 eV, against a gap of 3.85 eV without spin–orbit coupling.", "Within 0.3 eV of their bottom, the conduction bands have minima at Γ (one valley).", "The sums count the calculated bands' states within 1.2 eV of the band edges, with BoltzTraP2's limit on the Fermi function's argument (fd._FD_XMAX) set to 60. For the second set, our script finds the mean squared velocity at each energy in bins of 0.005 meV, on up to eight randomly shifted k-meshes.", "BoltzTraP2 interpolated the bands from 423 k-points that symmetry leaves distinct, and misses further points near the edges by about 1 meV. The crystal's lattice planes lie up to 8.9 Å apart, so each k-point near a band edge was put on a line of 12 across the zone, at right angles to those planes. As a check, the sums were repeated with lines of half as many, and with a Fourier series that is smoother from one line to the next, each time with other random shifts. That changes the given tables of Seebeck coefficients and conductivities by 5% or less, with a coefficient's size taken as at least 86 μV/K and at most 500.", "A null Seebeck coefficient at one doping is where the Fermi level would lie over 0.5 eV beyond the gap, which wasn't calculated."]}, "run_times": {"this_property": ["r²SCAN+SOC single point with band energies, 3 runs (30 atoms, 30 k-points): from 35 s (bands at 36 k-points) to 1.8 min (bands at 115 k-points) on 16 vCPUs (AMD EPYC), summing to 3.1 min.", "r²SCAN+SOC single point with band energies, 2 runs (30 atoms, 30 k-points): 1.9 min (bands at 137 k-points) and 2.4 min (bands at 136 k-points) on 16 vCPUs (Intel Xeon).", "BoltzTraP2, band interpolation and Boltzmann transport, 3 runs (30 atoms, 20 bands): from 26 s (276 irreducible k-points) to 30 s (423 irreducible k-points) on 4 vCPUs (AMD EPYC), summing to 85 s.", "BoltzTraP2, band interpolation and search for valleys (30 atoms, 20 bands, 156 irreducible k-points): 2 s on 4 vCPUs (AMD EPYC).", "Together these used 2.1 vCPU-hours."]}}